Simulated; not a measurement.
{"series": "Ions by the loss of Cl from GaClₙ(OH2), in the gas", "what_changes": "the number of Cl ligands, n", "about": "These values are gathered from the members' own records, and the series may have further members that aren't given here. A pair of members is compared in the methods that have both. The methods disagree on it if two put it in opposite orders, each by more than any stated margin, and it's otherwise too close to tell if one is within that margin. Signs are counted likewise. A percentage is null where the mean size is within the margin. Agreement between methods doesn't show that they're right.", "quantities": [{"quantity": "the threshold at 0 K of dissociative attachment, with the electron on what is lost, in eV"}, {"quantity": "the threshold at 0 K of dissociative ionisation, in eV", "methods_and_checks": ["A threshold is the least energy that an electron has to bring for the parts at rest, with no barrier or resonance calculated, and a negative one means that the step gives out energy. Single points in PySCF, in a triple-zeta basis with diffuse functions (quadruple zeta for CCSD(T)), on ωB97X-D3(BJ) structures, with a shared spin–orbit shift and, unless the value is vertical, zero-point energy. A member may never have been made. Each ion has the lowest form that any start reached. Other isomers weren't searched for, and may lie lower. The check that follows covers only the members that are marked as within it. On 16 measured thresholds of dissociative ionisation (of halomethanes, three hydrides and three carbonyls), ωB97M-V is off by a mean of 0.25 eV (2.1%), which passes the limit of 3% that was set beforehand, as do its trends."], "members": [{"member": "e⁻ + GaCl(OH2) → Ga(OH2)⁺ + Cl + 2 e⁻", "ωB97M-V": 9.93, "PBE0-D3(BJ)": 9.99, "r²SCAN-D4": 10.15, "B2GP-PLYP-D3(BJ)": 9.92, "CCSD(T)": 9.94}, {"member": "e⁻ + GaCl2(OH2) → GaCl(OH2)⁺ + Cl + 2 e⁻", "ωB97M-V": 10.94, "PBE0-D3(BJ)": 10.93, "r²SCAN-D4": 11.05, "B2GP-PLYP-D3(BJ)": 10.86, "CCSD(T)": 10.94}, {"member": "e⁻ + GaCl3(OH2) → GaCl2(OH2)⁺ + Cl + 2 e⁻", "ωB97M-V": 11.28, "PBE0-D3(BJ)": 11.27, "r²SCAN-D4": 11.36, "B2GP-PLYP-D3(BJ)": 11.25, "CCSD(T)": 11.31}], "agreement": {"margin": 0.05, "all methods": {"on_each_member's_sign": {"agree": 3, "disagree": 0}, "on_each_pair's_order": {"agree": 3, "disagree": 0}}, "PBE0-D3(BJ) against ωB97M-V": {"on_each_member's_sign": {"agree": 3, "disagree": 0}, "on_each_pair's_order": {"agree": 3, "disagree": 0}, "mean_difference": 0.0133, "mean_absolute_difference_as_percent_of_the_mean_size": 0.2, "mean_absolute_difference_in_changes_between_members_as_percent_of_their_mean_size": 5.2}, "r²SCAN-D4 against ωB97M-V": {"on_each_member's_sign": {"agree": 3, "disagree": 0}, "on_each_pair's_order": {"agree": 3, "disagree": 0}, "mean_difference": 0.137, "mean_absolute_difference_as_percent_of_the_mean_size": 1.3, "mean_absolute_difference_in_changes_between_members_as_percent_of_their_mean_size": 10.4}, "B2GP-PLYP-D3(BJ) against ωB97M-V": {"on_each_member's_sign": {"agree": 3, "disagree": 0}, "on_each_pair's_order": {"agree": 3, "disagree": 0}, "mean_difference": -0.04, "mean_absolute_difference_as_percent_of_the_mean_size": 0.4, "mean_absolute_difference_in_changes_between_members_as_percent_of_their_mean_size": 5.2}, "CCSD(T) against ωB97M-V": {"on_each_member's_sign": {"agree": 3, "disagree": 0}, "on_each_pair's_order": {"agree": 3, "disagree": 0}, "mean_difference": 0.0133, "mean_absolute_difference_as_percent_of_the_mean_size": 0.1, "mean_absolute_difference_in_changes_between_members_as_percent_of_their_mean_size": 2.2}}}, {"quantity": "the threshold at 0 K of dissociative attachment, with the electron on what remains, in eV"}]}